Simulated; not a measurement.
{"formula": "Li2PdTeO6", "space_group": "Pnn2", "property": "refractive index and optical absorption", "method": {"name": "r²SCAN by independent particles, moved to HSE06's gap, without excitons, local fields, phonons or spin–orbit coupling", "program": "dft", "known_error": "In our tests on 54 crystals with direct gaps over 1.2 eV, it missed the refractive index measured below the gap by 3% on average, while Abbe numbers were about a quarter too high, and absorption near the edge was often only half the measured."}, "notes": ["If p, d or f levels of Te form a band edge, spin–orbit coupling mixes them, which can brighten a weak or forbidden transition, though not one that parity forbids.", "If this gap lies between the filled and the empty d levels of Pd, excitations within that shell can absorb light far below it.", "The onsets share the error of HSE06's gap. We have no test on such crystals, and in our tests on nine compounds of Pd, Pt or Ir without moments, none an oxide, fluoride or chloride, HSE06 missed the measured gap by 0.3 eV on average, either way.", "Coordinates of k are in the reciprocal axes of the conventional cell.", "The remaining notes are on the crystal's structure and ground state.", "In our tests on compounds of Rh, Ir, Pd, Pt or Au with oxygen or a halogen, the gap in r²SCAN was typically 30 to 50% narrower than HSE06's, which may itself be too wide."], "structure": {"cell": {"a": 4.824, "b": 5.139, "c": 8.337}, "sites": [["Li", "2a", 0, 0, 0], ["Li", "2b", 0, 0.5, 0.3966], ["Pd", "2a", 0, 0, 0.6033], ["Te", "2b", 0, 0.5, 0.7891], ["O", "4c", 0.2055, 0.334, 0.6148], ["O", "4c", 0.2102, 0.821, 0.7768], ["O", "4c", 0.2453, 0.3333, 0.9403]], "relaxed_in": "r²SCAN", "starting_structure": "a calculated one from the Open Quantum Materials Database"}, "values": {"refractive_index_at_long_wavelengths": 2.26, "electronic_permittivity": 5.09, "refractive_index_at_589_nm": 2.37, "refractive_index_at_589_nm_by_polarisation": {"along a": 2.23, "along b": 2.46, "along c": 2.43}, "birefringence_at_long_wavelengths": 0.202, "birefringence_at_589_nm": 0.225, "abbe_number": 13, "onset_of_direct_absorption_at_1_per_μm_eV": 3.37, "onset_above_band_gap_eV": 0.19, "onset_of_direct_absorption_at_10_per_μm_eV": 3.48, "direct_absorption_at_589_nm_per_μm": 0, "efficiency_of_an_ideal_solar_cell_0.5_μm_thick_by_direct_absorption_percent": 2.0}, "ground_state": {"method": "r²SCAN", "program": "dft", "energy_above_hull_meV_per_atom": 5, "magnetic_order": "none"}, "notes_on_the_results": {"notes": ["Every transition is moved up by 1.35 eV, which makes the least direct gap 3.18 eV, as in HSE06. That is also its band gap.", "The transition across r²SCAN's least direct gap, at the zone-boundary point k = (0.5, 0.5, 0.5), is weak: its Kane energy 2|p|²/m is 0.01 eV, as a mean over polarisations (0.00 along a, 0.04 along b and 0.00 along c). The first transition at that point whose mean Kane energy is 1 eV or more lies 2.37 eV higher.", "The polarisations' onsets lie close together: their spread, from where one reaches 1 per μm to where all do, is 0.06 eV.", "Up to 10 eV, the mean ε₂, smoothed by 0.1 eV, has peaks of 5.3 at 4.4 eV and 7.8 at 5.6 eV.", "Sunlight (AM1.5G) offers 1.1 mA/cm² above the band gap of 3.18 eV, of which a film 500 nm thick on a mirror, with no reflection at its front, absorbs 0.7. With only the radiative loss of a perfect absorber with that gap, a film's efficiency would be 2.0%.", "The remaining notes are on the crystal's structure and ground state.", "The crystal lies 5 meV per atom above another structure of this formula, one from our own calculations in space group R3."]}, "run_times": {"this_property": ["HSE06 single point with band energies (20 atoms, 75 k-points, bands at 11 k-points): 56 s on 16 vCPUs (Intel Xeon).", "r²SCAN single point with independent-particle optics (20 atoms, 90 k-points, 45-point k-mesh for the optics, 136 bands, k·p interpolation between the k-points): 79 s on 4 vCPUs (Intel Xeon).", "r²SCAN single point with independent-particle optics (20 atoms, 90 k-points, 1 k-point for the optics, 37 empty bands): 31 s on 4 vCPUs (Intel Xeon).", "Together these used 22 vCPU-minutes."]}}